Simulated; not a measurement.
{"formula": "MgCoIn", "space_group": "Pmmm", "property": "magnetic moments under pressure", "method": {"name": "r²SCAN, from cells of slightly less and more volume with the shape and atoms relaxed, at 0 K", "program": "dft", "known_error": "In our tests of r²SCAN on three strongly magnetic metals, the net moment's fall with pressure was within 12% of the measured one in two of them, but three times too small in YFe₂, and in 29 crystals whose d ln m/d ln V was 1 or more, another meta-GGA found no magnetic order in half, and typically differed by a factor of two in the rest."}, "notes": ["The remaining notes are on the crystal's structure and ground state.", "r²SCAN puts the magnetic metals Cr, Fe and Co too low in energy beside many of their compounds, so one that has been made can seem unstable, most of all where that element is among its competing phases.", "r²SCAN can give a metal moments that are too large, or that the real one lacks, and can choose the wrong order."], "values": {"log_moment_slope_with_log_volume": 1.34, "hydrostatic_bulk_modulus_GPa": 69.7}, "structure": {"cell": {"a": 2.924, "b": 4.336, "c": 4.529}, "sites": [["Mg", "1a", 0, 0, 0], ["Co", "1d", 0.5, 0, 0.5], ["In", "1g", 0, 0.5, 0.5]], "relaxed_in": "r²SCAN", "starting_structure": "a calculated one from the Alexandria database"}, "ground_state": {"method": "r²SCAN", "program": "dft", "energy_above_hull_meV_per_atom": 142, "magnetic_order": "antiferromagnetic"}, "notes_on_the_results": {"notes": ["With 2% less and more volume (steps of 0.02 in ln V), and the shape and atoms relaxed, in the same magnetic order, the pressure changes by +1.45 and −1.33 GPa, which is a bulk modulus of 69.7 GPa. Each 1% of volume changes a by 0.30%, b by 0.23% and c by 0.47%.", "The integral of the spin density's size, which is 0.67 μB per atom, changes by −2.76% when squeezed and by +2.61% when stretched, so d ln m/d ln V is 1.34."]}, "run_times": {"this_property": ["r²SCAN relaxation in a fixed cell, 6 runs (6 atoms, 768 k-points, spin-polarised, 1 step): 8 to 18 s each on 16 vCPUs (Intel Xeon), summing to 76 s."]}}